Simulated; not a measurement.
{"material": "amorphous Si₉₀Li₁₀ oxide", "nominal_atomic_percent": {"Li": 3.51, "O": 64.91, "Si": 31.58}, "how_its_cells_were_made": "The learned potential PET-MAD-S 1.6 cooled 6 melts of about 101 atoms (starting temperature 4400 to 4500 K) at 120 K/ps, with its pressure corrected to DFT's, to 45% of their starting temperature, and then to 300 K in a few ps. VASP, in r²SCAN+rVV10 without spin, then relaxed each glass's atoms and volume at 0 K. Springs kept the hot anions from pairing. So fast a quench leaves more disorder than a real glass has, and the composition may really crystallise or unmix.", "cell": "Number 4 of 6. One cell's values scatter about the glass's.", "atoms_in_the_cell": {"Li": 4, "O": 64, "Si": 31}, "structure": {"method": "A learned potential's quench, last relaxed in r²SCAN+rVV10 by our DFT code.", "cubic_cell_side_angstrom": 11.264, "positions_angstrom": {"Li": [[9.79, 0.36, 3.36], [6.96, 6.71, 7.96], [10.61, 10.05, 1.19], [6.64, 10.52, 2.99]], "O": [[8.0, 3.78, 2.72], [2.02, 10.81, 4.45], [6.52, 1.79, 1.92], [4.58, 7.12, 9.69], [3.65, 5.42, 0.29], [5.31, 8.82, 7.6], [4.42, 8.18, 5.17], [3.36, 7.49, 2.85], [8.82, 7.99, 4.66], [6.1, 1.45, 10.55], [0.34, 8.51, 9.21], [8.92, 6.47, 0.08], [9.68, 1.24, 6.78], [5.11, 9.6, 10.13], [10.37, 2.56, 1.39], [9.84, 3.82, 7.06], [3.75, 2.83, 1.01], [9.54, 9.01, 10.8], [0.34, 10.83, 6.42], [0.15, 10.73, 10.7], [7.96, 7.63, 9.11], [6.6, 10.73, 0.88], [1.24, 1.93, 5.49], [6.13, 2.51, 8.16], [1.21, 7.04, 7.25], [1.1, 4.59, 6.09], [10.55, 1.91, 10.13], [8.74, 5.34, 4.68], [2.37, 9.82, 2.03], [11.02, 4.89, 0.33], [4.89, 3.71, 10.1], [1.46, 3.57, 1.91], [9.1, 10.02, 6.19], [2.42, 1.13, 2.51], [6.66, 9.45, 5.32], [2.84, 0.38, 6.85], [4.65, 5.68, 4.2], [2.03, 6.47, 9.64], [1.36, 0.96, 8.86], [5.61, 3.32, 3.81], [2.89, 8.74, 8.62], [7.63, 2.79, 6.13], [4.88, 9.08, 1.5], [10.01, 10.54, 8.54], [3.96, 1.36, 9.11], [7.56, 4.74, 7.94], [7.08, 8.3, 0.27], [9.32, 6.45, 6.94], [2.86, 7.92, 0.32], [0.08, 11.01, 2.58], [2.58, 2.91, 7.5], [6.55, 6.92, 6.25], [5.85, 4.28, 1.3], [1.61, 1.62, 0.09], [10.52, 4.65, 2.91], [8.49, 1.14, 0.29], [8.37, 10.45, 3.64], [3.28, 3.55, 5.01], [5.44, 4.22, 6.3], [9.94, 5.3, 9.19], [2.35, 6.57, 4.99], [11.02, 6.64, 5.06], [9.65, 2.8, 4.57], [8.77, 3.75, 10.93]], "Si": [[4.75, 4.22, 4.84], [8.25, 9.49, 4.91], [5.78, 8.27, 6.09], [4.5, 8.6, 8.95], [4.53, 4.09, 0.37], [9.52, 2.36, 0.02], [9.24, 2.63, 6.15], [3.29, 6.68, 10.63], [9.63, 5.16, 10.76], [3.35, 8.6, 1.7], [2.04, 3.28, 6.0], [1.64, 11.0, 2.88], [6.91, 1.01, 0.57], [11.2, 3.95, 1.64], [2.3, 2.27, 1.4], [9.42, 6.67, 5.34], [6.48, 3.33, 2.46], [2.72, 1.41, 8.1], [1.08, 6.21, 5.87], [5.25, 2.27, 9.47], [10.1, 10.96, 6.98], [5.9, 9.38, 0.27], [9.17, 5.1, 7.8], [9.22, 4.14, 3.72], [6.67, 3.61, 7.13], [3.73, 7.01, 4.33], [8.34, 7.83, 10.59], [1.62, 7.7, 8.64], [0.61, 0.99, 10.27], [10.61, 9.65, 9.73], [1.61, 0.34, 5.78]]}}, "density": {"method": "The volume that VASP's r²SCAN+rVV10 gave after the learned potential's quench.", "known_error": "It was 4% from the measured density (root mean square) in 45 oxide glasses and dense films.", "g_per_cm3": 2.23}, "thermal_conductivity": {"method": "Calculated by the harmonic theory of Allen and Feldman, in r²SCAN+rVV10 without spin, by our plane-wave PAW DFT code. That relaxed the cell's atoms again at its volume, to 0.003 eV/Å, and found its force constants by perturbation theory, at 500 eV and Γ. They were interpolated to 4×4×4 wavevectors, with the long-ranged forces of the Born charges. A mode's diffusivity sums its couplings to the others by the heat flux, and we gave that sum's delta function a Gaussian's standard deviation of 1.5 meV, which is four spacings of the lower half of the modes. The modes have Bose–Einstein statistics, and the structure is frozen at every temperature. Anharmonicity, the long free paths of sound waves, any electrons' heat and a film's interfaces are left out.", "known_error": "It usually reads low, and it failed its check on films. For about 55 bulk oxide glasses at room temperature, it gave a median 0.8 of the measured value, and 0.65 to 1.1 for eight in ten. About a quarter of those were measured as diffusivities, which we multiplied by our own heat capacities. For 19 oxide and nitride films the median was 0.8 too, but that range was 0.5 to 1.6, and it predicted the changes between one laboratory's films no better than assuming none. In–Zn and In–Ga–Zn oxides read 0.45 to 0.75, and no oxide of Hf or Zr could be checked. Other temperatures are nearly unchecked, and the cold values can be much lower still, as Si₃N₄'s was at 100 K.", "cautions": ["Some of these results are doubtful; see the notes after them."], "at_300_k_w_per_m_k": 1.03, "along_x_y_and_z_at_300_k_w_per_m_k": [1.04, 0.963, 1.08], "by_temperature_w_per_m_k": {"100 K": 0.527, "150 K": 0.723, "200 K": 0.858, "250 K": 0.955, "300 K": 1.03, "400 K": 1.13, "500 K": 1.19, "600 K": 1.23}, "notes_on_the_results": {"cautions": ["In this cell, some interpolated modes away from Γ are imaginary, and are left out."]}}, "dielectric_response": {"method": "Perturbation theory in r²SCAN+rVV10 by our DFT code, on a shifted 2×2×2 mesh, with the ions' part from the harmonic modes at Γ. One soft mode can dominate that part in a cell.", "known_error": "These weren't themselves checked against measurements. In 356 oxide cells both constants were a median 2% above those of a method in VASP, whose static constant erred by about 25% against measured oxides. That one was 1.6 to 1.8 times too high for five of nine films with much La or Zr, and only 0.4 to 0.6 of the four highest measured constants, those of Nb₂O₅, SrTa₂O₆, LaLuO₃ and a bismuth borate.", "electronic_dielectric_constant": 2.18, "static_dielectric_constant": 4.66, "mean_born_charges_e": {"Li": 1.06, "O": -1.61, "Si": 3.2}}, "run_times": ["r²SCAN+rVV10 relaxation, perturbation theory with a field and Allen–Feldman sums in our DFT code (99 atoms): 373 s on 16 vCPUs (AMD EPYC)."]}